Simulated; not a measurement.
{"formula": "Rb4ThMo4O16", "space_group": "C2/c", "property": "point defect", "of": {"defect": "Th vacancy"}, "method": {"name": "r²SCAN supercell at one k-point, searched from several starting structures in PBEsol, corrected for its size, and set against HSE06's band edges", "program": "VASP 6.6.1, with our DFT code for the band edges and the permittivity, and pydefect 0.10.1 for the correction"}, "notes": ["Charges from +4 to −4 were calculated, in a supercell of 100 atoms whose images lie 12.8 Å apart. There, at one mean-value k-point, away from Γ, VASP relaxed 77 defect structures with PBEsol, and then, with r²SCAN, the best at each charge that the defect held. A relaxation stops, often at its first step in the second functional, once it is predicted to gain under 4 meV more in the first or 8 meV in the second, and that gain is counted. One that runs out of steps may have up to 50 meV left. The size correction (after Kumagai and Oba) uses a static permittivity of 7.3 to 10.3 by axis.", "Only the nearest neighbours are listed, so longer bonds may be left out.", "The remaining notes are on the crystal's structure and ground state.", "In a wide-gap oxide of Ti, V, Nb, Ta, Mo or W, the gap in r²SCAN is typically 0 to 15% below the measured edge of absorption, by our tests."], "caution": "Some of these results are doubtful; see the notes after them.", "values": {"stable_charges": null, "transition_levels": null, "formation_energy_with_fermi_level_at_valence_band_top_eV": null, "formation_energy_with_fermi_level_in_mid_gap_eV": null}, "structure": {"cell": {"a": 26.921, "b": 6.39, "c": 11.408, "beta": 114.05}, "sites": [["Rb", "8f", 0.1106, 0.2483, 0.2058], ["Rb", "8f", 0.2253, 0.2523, 0.6494], ["Th", "4e", 0, 0.7475, 0.25], ["Mo", "8f", 0.0509, 0.2453, 0.474], ["Mo", "8f", 0.1637, 0.2176, 0.9182], ["O", "8f", 0.0027, 0.0535, 0.381], ["O", "8f", 0.0318, 0.362, 0.5919], ["O", "8f", 0.0554, 0.4408, 0.3678], ["O", "8f", 0.0911, 0.1583, 0.8393], ["O", "8f", 0.114, 0.1328, 0.5546], ["O", "8f", 0.1806, 0.4221, 0.8389], ["O", "8f", 0.1834, 0.2852, 0.0804], ["O", "8f", 0.1976, 0.01, 0.4051]], "relaxed_in": "r²SCAN", "starting_structure": "a measured one from the Crystallography Open Database"}, "ground_state": {"method": "r²SCAN", "program": "our DFT code", "energy_above_hull_meV_per_atom": 0, "magnetic_order": "none"}, "notes_on_the_results": {"notes": ["The band edges are HSE06's, by our DFT code, 5.1 eV apart. Aligned by the mean electrostatic potential, HSE06's valence-band top lies 0.71 eV below r²SCAN's, and its conduction-band bottom 0.37 eV above r²SCAN's, whose gap is 4.06 eV with the supercell's settings. These values leave out spin–orbit coupling, which hardly changes the ground state's gap. Unless it is said below, a deep level stays put while those edges move, so its depth changes by that edge's shift.", "The defect's levels aren't settled, since at a charge of +2 the whole cell rearranged. Started from the same rearrangement, the perfect supercell gains nothing that matters in PBEsol, so the rearrangement is the defect's own, and reaches too far for this cell.", "The study goes on without counting those runs of the defect, so none of the numbers below is settled. That leaves no calculated state at a charge of +2, though one there may be stable. It may lie far lower, so any formation energy below may be far too high, and any charge beyond those that were calculated is a guess. As the Fermi level rises through the gap, the defect's charge goes from +3 to +1, then 0, then −1, then −2, then −3, then −4. (+3/+1) isn't settled: at a charge of +2, a state that holds its electron may be missing. Whatever that state's energy, the charges +3 and +1 cross 0.85 eV above the valence-band top and 4.30 eV below the conduction-band bottom. The charge of +1 may not be stable at all, since the state at a charge of +2 may lie lower. (+1/0) lies 1.84 eV above the valence-band top and 3.31 eV below the conduction-band bottom. (0/−1) lies 1.89 eV above the valence-band top and 3.26 eV below the conduction-band bottom. (−1/−2) lies 2.21 eV above the valence-band top and 2.94 eV below the conduction-band bottom. (−2/−3) isn't settled: it comes out 2.33 eV above the valence-band top and 2.81 eV below the conduction-band bottom, but would move towards the trapped hole's level by as much as that one is too deep. The crossing (−2/−4) doesn't depend on that, and lies 2.52 eV above the valence-band top. (−3/−4) lies 2.71 eV above the valence-band top and 2.44 eV below the conduction-band bottom: its hole traps itself on a single O (one with 1 Mo and 2 Rb neighbours). That comes from the closed shell's own orbital, counted from the band edge, which avoids the self-interaction that spreads such a carrier. This level moves with that edge, so HSE06's shift is no part of its depth.", "At a charge of −4, one O atom nearby moves 1.1 Å away from the site, and then has 1 Mo at 1.72 Å, while 5 other O atoms move 0.6 to 1.1 Å away from the site. At a charge of −2, one O atom nearby moves 1.1 Å, and then has 1 O at 1.48 Å, while 6 other O atoms move 0.6 to 1.1 Å. At a charge of −1, with one unpaired electron and 87% of the atoms' spin on two O, one O atom nearby moves 1.4 Å, and then has 1 O at 1.33 Å, while 6 other O atoms move 0.7 to 1.1 Å. At a charge of 0, one O atom nearby moves 1.4 Å, and then has 1 O at 1.44 Å, while 5 other O atoms move 0.7 to 1.4 Å, and 4 atoms have between them formed 2 O–O bonds of 1.44 Å. At a charge of +1, with one unpaired electron and 91% of the atoms' spin on two O, one O atom nearby moves 2.0 Å, and then has 1 O at 1.33 Å, while 3 other O atoms move 1.0 to 1.3 Å, and 4 atoms have between them formed 2 O–O bonds of 1.33 to 1.45 Å. At a charge of −3 the defect has the trapped hole. 62% of its orbital is on one O, with 22% in all on two more O nearby. The first O's bond to Mo, of 1.73 Å, lengthens by 0.12 Å, and its 2 bonds to Rb, of 2.99 to 3.41 Å, lengthen by between 0.18 and 0.32 Å. The O moves 0.31 Å relative to those neighbours.", "Formation energy, not settled: 5.61 eV with the Fermi level in mid-gap (3.36 eV at the valence-band top and −4.54 eV at the conduction-band bottom), under the conditions of growth that favour the defect most, with a chemical potential, counted from the element at 0 K, of −10.82 eV for Th, in equilibrium with O₂ gas at 1000 K and 1 bar and solid Rb₂Mo₂O₇ from the Materials Project. Under the conditions that favour it least, it costs 3.23 eV more. Where the energy is below zero, the defect would form until it had moved the Fermi level.", "At a charge of −3 the defect can capture an electron from the conduction-band bottom, which frees 2.44 eV. Its luminescence isn't settled, since its levels aren't, so these numbers are only for information. The atoms then move, by 9.1 amu^½ Å in mass-weighted distance, and give 1.38 eV to phonons, so the emission peaks at 1.06 eV. Of that relaxation, 0.39 eV is the correction for the cell's size, mostly for the ions' polarisation beyond it. The motion and its forces are only those within the cell. By the forces that set off that motion, the phonons' mean energy is 67 meV, and so the Huang–Rhys factor is 20. That makes the band 0.72 eV wide at half its height in the cold, and 0.77 eV at 300 K. The two states' parabolas cross 0.20 eV up, which is the classical barrier to capture without light. Any error in HSE06's gap passes into these energies.", "At a charge of +4, +3, +2, 0 and −2 at least one starting structure didn't settle, or rearranged the whole cell, and is left out. At a charge of −2 or above, the vacancy's holes can bond the anions around it in many ways. So further starting structures brought those anions together, or moved one towards the empty site. The most promising new structures, if any, were also relaxed in r²SCAN, and count where it finds them clearly lower. A still lower one isn't ruled out.", "These further numbers aren't settled. A state at a charge of +2 isn't counted, since the whole cell rearranged. If it is counted, then by r²SCAN's own states, at +4, +3, +2, +1, 0, −1, −2, −3 and −4, without the trapped one, (+3/+2) lies 0.27 eV above the valence-band top, and (+2/+1) lies 1.43 eV above the valence-band top."], "on_the_method": {"known_error": "This sort of defect wasn't checked systematically, but donors' levels deeper than 0.1 eV were 0.4 eV from measured ones on average, and anion vacancies' 0.6 eV; formation energies were 0.5 eV off for Schottky and Frenkel pairs, nearly all in halides, and a like calculation of neutral oxygen vacancies was 0.8 eV off."}}, "run_times": {"this_property": ["Our DFT code, r²SCAN single point (50 atoms, 15 k-points): 12 s on 16 vCPUs (AMD EPYC).", "Our DFT code, HSE06 single point with band energies (50 atoms, 9 k-points, bands at 4 k-points): 6.1 min on 32 vCPUs (AMD EPYC).", "Our DFT code, r²SCAN single point with band energies (50 atoms, 36 k-points, bands at 4 k-points): 22 s on 16 vCPUs (AMD EPYC).", "Our DFT code, r²SCAN DFPT Γ-point phonons, permittivity and Born charges with their ground state (50 atoms, 15 k-points, further k-points of its own for the field's response): 4.4 min on 16 vCPUs (AMD EPYC).", "pydefect, finite-size charge corrections, 84 runs: 2 to 4 s each on 4 vCPUs, summing to 3.2 min.", "Its runs, timed or not, include those on the perfect crystal, and any on an element, but not those behind its hull of competing phases."]}}